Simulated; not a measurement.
{"formula": "LiI·H2O", "space_group": "Pmma", "property": "band gap", "method": {"name": "HSE06, without phonons or spin–orbit coupling, but for the values that name the coupling", "program": "dft", "known_error": "In our tests on crystals other than halides to which it gave 4 to 6 eV, HSE06 missed 14 measured band gaps by 0.4 eV on average, nearly always too narrow, and 28 edges of absorption by as much, either way."}, "notes": ["The change that spin–orbit coupling makes to the gap is from HSE06 made self-consistent with it.", "Coordinates of k are in the reciprocal axes of the conventional cell."], "structure": {"cell": {"a": 6.273, "b": 4.313, "c": 5.595}, "sites": [["Li", "2a", 0, 0, 0], ["O", "2e", 0.25, 0, 0.234], ["H", "4k", 0.25, 0.1771, 0.343], ["I", "2f", 0.25, 0.5, 0.7431]], "relaxed_in": "r²SCAN+rVV10", "starting_structure": "a calculated one from the Materials Project"}, "values": {"band_gap_eV": 4.81, "gap_type": "indirect", "valence_top_at": "zone-boundary point k = (0.5, 0.5, 0.5)", "conduction_bottom_at": "Γ", "least_direct_gap_eV": 5.0, "least_direct_gap_at": "Γ", "band_gap_with_spin_orbit_eV": 4.66, "least_direct_gap_with_spin_orbit_eV": 4.74}, "ground_state": {"method": "r²SCAN+rVV10", "program": "dft", "energy_above_hull_meV_per_atom": 0, "band_gap_eV": 4.23, "band_gap_with_spin_orbit_eV": 4.11, "magnetic_order": "none"}, "run_times": {"this_property": ["HSE06 single point with band energies, 2 runs (10 atoms): 8 s (54 k-points, bands at 5 k-points) and 8 s (36 k-points, bands at 1 k-point) on 16 vCPUs.", "HSE06+SOC single point with band energies (10 atoms, 36 k-points, bands at 1 k-point): 22 s on 16 vCPUs (AMD EPYC).", "Together these used 10 vCPU-minutes."]}}